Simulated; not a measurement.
{"formula": "CsAcSeS", "space_group": "R3m", "property": "orbital make-up of the electronic states", "method": {"name": "r²SCAN+rVV10, with Löwdin's projections of the states", "program": "our DFT code", "known_error": "In our tests on 61 crystals, our DFT code and VASP agreed within 0.05 eV on a centre and 1 point on a share nine times in ten, but another choice of orbitals often changes a share by 10 to 60% of itself, and typically moves a centre by 0.1 eV, or by 0.3 for an early metal's d and 0.7 for a metal's p."}, "notes": ["Our DFT code projects the states on free atoms' orbitals, made orthogonal by Löwdin's method, and our own script averages over energy, so counts and shares are approximate.", "A shell's centre is the mean energy of the middle 80% of its filled states, over all its element's atoms, and its marks are the means around their 10% and 90% points. Its count includes its share of the bonds, so a formally empty shell has one too.", "Energies are from the valence-band top, and states are counted down to −12 eV, or −17 for Cs 5p, Ac 6d, Se 4p and S 3p. A shell may have gaps between its marks, so its centre is a mean and needn't be a level. Weight in a distant band can pull a mark far out, and the centre too.", "The shares of the highest filled and the lowest empty state are means over any states that are degenerate with them. Those within 0.3 eV can differ, since a flatter band nearby can outweigh that state.", "The rest of the states lies in shells that aren't named, such as most elements' outer s, or in no orbital, as between the atoms. Most metals' empty p shells aren't projected on, so their neighbours' counts and shares take in part of that weight.", "The empty d shell of Cs isn't projected on, so the other atoms' shares take in part of that weight.", "The d shell of Ac is wide enough to take in part of the neighbours' states, so its weight in the filled states can be too high.", "The f shell of Ac is empty in the free atom, so its count is mixed in from other states, and its weight in the filled states depends much on the projection.", "These states are calculated without spin–orbit coupling, which would split Cs 5p and Se 4p.", "The remaining notes are on the crystal's structure and ground state.", "The gap in r²SCAN+rVV10 is typically 20 to 30% too narrow, by our tests.", "With spin–orbit coupling a gap in r²SCAN+rVV10 is usually too narrow, so it needn't be nearer the real one than the gap without."], "structure": {"cell": {"a": 4.493, "c": 24.971}, "sites": [["Cs", "3a", 0, 0, 0], ["Ac", "3a", 0, 0, 0.1642], ["Se", "3a", 0, 0, 0.5674], ["S", "3a", 0, 0, 0.7696]], "relaxed_in": "r²SCAN+rVV10", "starting_structure": "a calculated one from the Alexandria database"}, "values": {"filled_shells": {"Cs 5p": {"electrons_per_atom": 5.9, "centre_eV": -7.72, "lower_mark_eV": -8.0, "upper_mark_eV": -7.6}, "Ac 6d": {"electrons_per_atom": 1.7, "centre_eV": null, "lower_mark_eV": null, "upper_mark_eV": -0.5}, "Ac 5f": {"electrons_per_atom": 0.5, "centre_eV": -1.75, "lower_mark_eV": -10.2, "upper_mark_eV": -0.1}, "Se 4p": {"electrons_per_atom": 4.8, "centre_eV": -0.67, "lower_mark_eV": -1.7, "upper_mark_eV": -0.1}, "S 3p": {"electrons_per_atom": 4.8, "centre_eV": -0.96, "lower_mark_eV": -1.8, "upper_mark_eV": -0.2}}, "shares_within_0.3_eV_of_the_valence_band_top_percent": {"Se 4p": 55, "S 3p": 32, "Ac 5f": 5, "Ac 6d": 3, "the rest": 4}, "shares_within_0.3_eV_of_the_conduction_band_bottom_percent": {"Ac 6d": 66, "S 3p": 5, "Se 4p": 3, "Ac 5f": 2, "the rest": 25}, "shares_of_the_highest_filled_state_percent": {"Se 4p": 60, "S 3p": 27, "Ac 5f": 10, "Ac 6d": 1, "the rest": 2}, "shares_of_the_lowest_empty_state_percent": {"Ac 6d": 66, "S 3p": 4, "Se 4p": 2, "Ac 5f": 1, "the rest": 27}}, "ground_state": {"method": "r²SCAN+rVV10", "program": "our DFT code", "energy_above_hull_meV_per_atom": 28, "magnetic_order": "none"}, "notes_on_the_results": {"notes": ["Part of Ac 6d lies far down, among the s bands, which pull its lower mark down to −10.9 eV, and can pull its centre too, which comes out at −2.62 eV, so neither is given as a value.", "The highest energy at which Cs 5p holds most of the states is −7.47 eV, and the next band begins 5.35 eV above that."]}, "run_times": {"this_property": ["Our DFT code, r²SCAN+rVV10 single point with density of states (4 atoms, 7×7×7 k-mesh, 15×15×15 k-mesh for the density of states): 24 s on 16 vCPUs (Intel Xeon)."]}}